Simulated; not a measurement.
{"formula": "MgO2", "space_group": "Pa-3", "property": "vacancy", "of": {"defect": "Mg vacancy", "charge": 0}, "method": {"name": "r²SCAN supercell, relaxed in a fixed cell", "program": "dft", "known_error": "In 25 pure metals the vacancy's energy was 0.3 eV from the measured one on average and up to 1.1 eV off, and five vacancies other than O's in compounds with a gap were 0.2 to 1.1 eV too low; no alloy or metallic compound was checked, and of magnetic compounds only two oxides, whose O vacancies were 0.3 and 0.9 eV too high."}, "notes": ["It is in a supercell of 108 atoms that repeats every 10.8 Å.", "In the compound the chemical potential of Mg is at most its element's, and wherever it is lower, the vacancy costs less by as much.", "Only the neutral defect was calculated, though in a crystal with a gap a charged one may cost less.", "The remaining notes are on the crystal's structure and ground state.", "The gap in r²SCAN is typically 20 to 30% too narrow, by our tests."], "caution": "Some of these results are doubtful; see the notes after them.", "values": {"formation_energy_with_its_atom_put_in_its_element_eV": 8.81, "the_same_with_no_atom_moved_eV": 9.2, "element_as": "hcp Mg (space group P6_3/mmc)", "change_of_net_moment_muB": 2.0}, "structure": {"cell": {"a": 4.834}, "sites": [["Mg", "4a", 0, 0, 0], ["O", "8c", 0.4112, 0.4112, 0.4112]], "relaxed_in": "r²SCAN", "starting_structure": "a calculated one from the Materials Project"}, "ground_state": {"method": "r²SCAN", "program": "dft", "energy_above_hull_meV_per_atom": 121, "magnetic_order": "none"}, "notes_on_the_results": {"notes": ["Relaxing moves the nearest atoms: 6 O by 0.11 Å outwards.", "The crystal's gap in r²SCAN is 4.69 eV, and the vacancy leaves 3.0 electrons in it, about 0.5 eV above the valence band, and 2.0 empty states in it, about 0.6 eV above the valence band. Further filled levels lie up to about 0.2 eV above the valence band.", "Many real oxides, nitrides and halides trap a hole on one or two anions beside a cation's vacancy, and a functional without exact exchange tends to spread it. So such a vacancy's empty levels may lie much deeper in the gap, and nothing here shows that it is a shallow acceptor.", "A learned potential (PET-OMat) gave DFT its first guess, and found no other low minimum by pushing the atoms around this vacancy. Two further starting structures for DFT had a new bond between two of the vacancy's anions. Those gave no clearly lower form. Also relaxed: the same site from a starting structure with bonded anions, 1.54 eV higher (its largest move is O's 2.20 Å, its shortest new contact is O–O at 1.25 Å and its highest filled level lies about 0.5 eV above the valence band)."]}, "run_times": {"this_property": ["The learned potential PET-OMat, relaxations of a supercell with a vacancy (107 atoms, 1 defect position): 99 s on 16 vCPUs (AMD EPYC).", "r²SCAN relaxation in a fixed cell, 7 runs (9 k-points): from 23 s (108 atoms, 4 steps) to 6.8 min (107 atoms, spin-polarised, 17 steps) on 16 vCPUs, summing to 15 min.", "r²SCAN single point, 14 runs (107 atoms, spin-polarised): from 33 s to 1.9 min (both of those: 9 k-points) on 16 vCPUs (AMD EPYC), summing to 18 min.", "r²SCAN single point, 2 runs (12 atoms): 4 s (81 k-points) and 19 s (243 k-points) on 4 vCPUs (AMD EPYC).", "Together these used 9.1 vCPU-hours.", "Its runs, timed or not, include those on the perfect crystal, but not any shared ones behind its element's energy."]}}